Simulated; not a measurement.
{"formula": "FeIrAl2", "space_group": "P4/mmm", "property": "plasma frequency and Fermi velocity", "method": {"name": "r²SCAN", "program": "The DFT code and BoltzTraP2 26.3.1", "known_error": "In our tests on 28 metals, its plasma frequencies missed the measured ones by 13% in the median and were mostly too high, most of all in the magnets Fe and FeSn, at 1.7 and 2.6 times the measured."}, "notes": ["BoltzTraP2 interpolated the bands from 195 irreducible k-points. The sums over the Fermi surface are at 300 K, without spin–orbit coupling. The plasma frequency is Drude's, unscreened. All electrons are taken to have one mean free path λ, which isn't calculated. Correlations that make electrons heavier are left out.", "These are the figures of the magnetic order that is given, and can change much with that order.", "The remaining notes are on the crystal's structure and ground state.", "r²SCAN puts the magnetic metals Cr, Fe and Co too low in energy beside many of their compounds, so one that has been made can seem unstable, most of all where that element is among its competing phases.", "r²SCAN can give a metal moments that are too large, or that the real one lacks, and can choose the wrong order."], "caution": "The crystal's structure or ground state is in some doubt; see the notes after the results.", "values": {"plasma_frequency_eV": 3.07, "rms_fermi_velocity_1e5_m_per_s": 5.65, "resistivity_times_mean_free_path_1e-16_ohm_m2": 31.2, "lowest_plasma_frequency_eV": 2.81, "highest_plasma_frequency_eV": 3.53, "resistivity_times_mean_free_path_along_best_axis_1e-16_ohm_m2": 25.2, "resistivity_times_mean_free_path_along_worst_axis_1e-16_ohm_m2": 35.4}, "structure": {"cell": {"a": 2.892, "c": 6.258}, "sites": [["Fe", "1a", 0, 0, 0], ["Ir", "1b", 0, 0, 0.5], ["Al", "2h", 0.5, 0.5, 0.2498]], "relaxed_in": "r²SCAN", "starting_structure": "a calculated one from the Alexandria database"}, "ground_state": {"method": "r²SCAN", "program": "dft", "energy_above_hull_meV_per_atom": 61, "magnetic_order": "antiferromagnetic"}, "notes_on_the_results": {"notes": ["The plasma frequency is 2.81 eV in the ab plane and 3.53 along c, with a root mean square of 3.07. On their own k-mesh, these sums have 0.15 states per eV and atom at the Fermi level.", "The resistivity times λ is 35.4 × 10⁻¹⁶ Ω m² in the ab plane and 25.2 along c, with a harmonic mean of 31.2.", "The remaining notes are on the crystal's structure and ground state.", "Another structure of this formula, one from the Materials Project in space group Fm-3m, lies 21 meV per atom below the crystal."]}, "run_times": {"this_property": ["r²SCAN single point with band energies, 3 runs (8 atoms, 810 k-points, spin-polarised): from 8 s (bands at 75 k-points) to 12 s (bands at 320 k-points) on 16 vCPUs (AMD EPYC), summing to 29 s.", "BoltzTraP2, band interpolation and Boltzmann transport, 2 runs (8 atoms, 12 bands): 9 s (75 irreducible k-points) and 9 s (195 irreducible k-points) on 4 vCPUs (AMD EPYC).", "Together these used 8.9 vCPU-minutes."]}}